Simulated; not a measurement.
{"formula": "V2Ni9Rh", "space_group": "P4/mmm", "property": "orbital make-up of the electronic states", "method": {"name": "r²SCAN, with Löwdin's projections of the states", "program": "our DFT code", "known_error": "In our tests on 61 crystals, our DFT code and VASP agreed within 0.05 eV on a centre and 1 point on a share nine times in ten, but another choice of orbitals often changes a share by 10 to 60% of itself, and typically moves a centre by 0.1 eV, or by 0.3 for an early metal's d and 0.7 for a metal's p."}, "notes": ["Our DFT code projects the states on free atoms' orbitals, made orthogonal by Löwdin's method, and our own script averages over energy, so counts and shares are approximate.", "A shell's centre is the mean energy of the middle 80% of its filled states, over all its element's atoms, and its marks are the means around their 10% and 90% points. Its count includes its share of the bonds, so a formally empty shell has one too.", "Energies are from the Fermi level, and states are counted down to −12 eV, or −17 for V 3d. A shell may have gaps between its marks, so its centre is a mean and needn't be a level. Weight in a distant band can pull a mark far out, and the centre too.", "Densities of states are of both spins, and are converged to about 5%, except beside narrow peaks and in dips. Those at the Fermi level are averaged over about 0.1 eV, so beside a steep edge they take in its tail.", "The rest of the states lies in shells that aren't named, such as most elements' outer s, or in no orbital, as between the atoms. Most metals' empty p shells aren't projected on, so their neighbours' counts and shares take in part of that weight."], "caution": "The crystal's structure or ground state is in some doubt; see the notes after the results.", "structure": {"cell": {"a": 3.547, "c": 10.536}, "sites": [["V", "2g", 0, 0, 0.3297], ["Ni", "1c", 0.5, 0.5, 0], ["Ni", "2e", 0, 0.5, 0.5], ["Ni", "2h", 0.5, 0.5, 0.3375], ["Ni", "4i", 0, 0.5, 0.1758], ["Rh", "1a", 0, 0, 0]], "relaxed_in": "r²SCAN", "starting_structure": "a calculated one from the Alexandria database"}, "values": {"filled_shells": {"V 3d": {"electrons_per_atom": 3.9, "centre_eV": -2.91, "lower_mark_eV": -4.9, "upper_mark_eV": -0.7}, "Ni 3d": {"electrons_per_atom": 8.8, "centre_eV": -2.33, "lower_mark_eV": -4.2, "upper_mark_eV": -0.7}, "Rh 4d": {"electrons_per_atom": 8.5, "centre_eV": -2.59, "lower_mark_eV": -4.9, "upper_mark_eV": -0.3}}, "states_at_the_fermi_level_per_eV_per_atom": 0.65, "mean_states_per_eV_per_atom_in_ranges_from_the_fermi_level": {"−1.5 to 0 eV": 1.5, "−0.3 to 0 eV": 1.23, "0 to 0.3 eV": 0.65, "0 to 1.5 eV": 1.12}, "shares_at_the_fermi_level_percent": {"Ni 3d": 50, "Rh 4d": 22, "V 3d": 19, "the rest": 9}, "states_at_the_fermi_level_per_eV_per_atom_of_its_element": {"V 3d": 0.74, "Ni 3d": 0.44, "Rh 4d": 1.7}}, "ground_state": {"method": "r²SCAN", "program": "our DFT code", "energy_above_hull_meV_per_atom": 76, "magnetic_order": "antiferromagnetic", "kind_of_order_is_decided_in_this_method": false}, "notes_on_the_results": {"notes": ["Within 1.5 eV of the Fermi level the density of states, per eV and atom and averaged over about 0.1 eV, is highest (2.35) at the lower end of that range. Within 1.5 eV of the Fermi level it is lowest (0.58) at the upper end of that range.", "The remaining notes are on the crystal's structure and ground state.", "The magnetic order is undecided, since the lowest states are too close to rank with confidence. DFT often gives a metal weak moments that the real one lacks, so this one's may not be real."]}, "run_times": {"this_property": ["Our DFT code, r²SCAN single point with density of states (24 atoms, 360 k-points, 1,900-point k-mesh for the density of states, spin-polarised): 17 min on 16 vCPUs (Intel Xeon)."]}}